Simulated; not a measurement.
{"material": "amorphous SiO₂/largely crystalline HfO₂ with an oxide layer of U", "family": "dipole layers between amorphous silica and largely crystalline hafnia", "design": {"dopant": "U", "codopant": null, "share": 50}, "added_cations_1e14_per_cm2": {"U": 7.26}, "method": "Learned potentials made this structure. NEP89 quenched the two films, and PET-MAD relaxed them, and then, with every mass set to 25 u, melted the middle of the stack at 5000 K, held it at 3200 K for 4.5 ps, cooled it to 1400 K in 9 ps and then to 100 K, and relaxed it. r²SCAN at 500 eV (PAW, Γ point, dipole correction) then relaxed it for up to 12 steps, towards 0.12 eV/Å. Atoms tagged 0 stayed where the potentials put them, and those tagged 2 moved as one body. The undoped stacks' and crystalline oxides' values were calculated beforehand in the DFT code, with the same PAW files. A threshold shift is the vacuum step of a blank, which is the same stack with a layer of HfO₂, less this stack's.", "check_against_measurements": "This method missed its check: for six elements, differences between mean shifts were 0.32 V off, where 0.25 was allowed and predicting no change gives 0.44. That supports a large change's direction, and not its size. The other quantities are unchecked. No measured shift was compared for U.", "limits": "There is no silicon channel, gate metal or fixed charge, and the layer was put at the interface by hand. The potentials have no explicit long-range electrostatics. PET-MAD's energies favour large dipoles more than r²SCAN's do, so it probably exaggerates differences between layers. The slab's free faces can set its gap. The melt's height is fixed by an assumed volume for each oxide, which the added thickness mostly repeats.", "note": "This is one small glass. Its step scatters from glass to glass by 0.6 to 1.2 V, depending on the layer, so only the mean of many is a prediction. A state's shares are as the DFT code divides it among the atoms, and another division would give other shares.", "zero_of_the_shifts": "The blank only adds HfO₂ to HfO₂, which should shift nothing, yet its vacuum step lies 0.26 ± 0.05 V from that of the stack with no layer, for an unknown cause. So the zero of these shifts is unsure by about that much, and those from the blank were mostly more negative than the measured ones.", "threshold_shift_of_all_cells_V": {"mean": -0.264, "standard_error": 0.067, "cells": 119, "mean_from_the_stack_with_no_layer": -0.005}, "r2SCAN": {"vacuum_step_hafnia_less_silica_eV": -1.819, "slab_gap_eV": 1.857, "highest_filled_state_shares": {"O": 0.9, "Si": 0.01, "Hf": 0.01, "U": 0.08}, "lowest_empty_state_shares": {"O": 0.11, "Si": 0.0, "Hf": 0.0, "U": 0.89}, "threshold_shift_V": 0.139, "largest_force_left_eV_per_angstrom": 0.103, "dopants": {"U": {"effective_coordination_number": 4.23, "oxygen_bond_angstrom": 1.998, "share_of_its_oxygens_on_Si": 0.26, "share_of_its_oxygens_on_Hf": 0.5}}, "Si_O_Si_bridges": 41, "oxygens_on_one_Si": 14, "O_O_bonds": 0}, "structure_from_the_learned_potentials": {"cell_angstrom": [10.5, 10.5, 31.0], "elements": "O O Si O O Si O Si Si O O O Si O O O O O O O O O O Si O O O O O Si Si O Si Si O O O O Si O O O O Si Si O Si Si Si O O Si Si O Si O O O Si O O O Si O Si O O Si O O O Si O O Hf O O O Hf O Hf O O O O O O Hf O O Hf O O O O O Hf O Hf O Hf O Hf O Hf Hf O Hf Hf Hf O Hf O O Hf O O Hf O Hf O Hf O O O O O O O O Hf Hf O Hf O O O O Hf O Hf O O O O O O O U O O O U O O O U O O O O U U O O U O O O O O U U O O O", "tags": "10111001000001111011110001100110010111100010001010000010110100100001101012122121121112211211112112221122221222212121212211221221111211122221121211111111111111111111111111111111", "positions_angstrom": [[2.898, 7.006, 15.099], [4.267, 9.809, 8.96], [4.223, 2.608, 13.101], [2.899, 2.803, 12.109], [9.515, 0.262, 14.913], [1.011, 0.326, 6.913], [6.202, 9.382, 7.04], [6.105, 0.718, 14.408], [4.406, 6.244, 7.382], [1.91, 1.123, 5.811], [3.037, 5.492, 7.772], [6.726, 3.792, 5.352], [10.164, 8.204, 6.8], [0.897, 6.344, 10.381], [4.764, 1.108, 13.51], [0.907, 10.344, 12.875], [8.286, 3.017, 11.754], [7.624, 4.59, 7.77], [2.191, 9.387, 10.617], [8.455, 3.673, 18.14], [3.956, 3.378, 14.511], [2.73, 1.325, 10.074], [8.337, 10.475, 8.03], [10.288, 6.881, 9.342], [7.386, 8.302, 9.079], [2.093, 3.831, 9.58], [8.02, 8.493, 11.95], [5.408, 3.419, 7.634], [9.9, 5.67, 8.336], [1.677, 9.147, 12.135], [3.009, 6.847, 13.481], [10.489, 1.35, 7.618], [3.357, 1.663, 6.338], [0.526, 6.48, 11.985], [8.288, 2.269, 6.698], [9.786, 5.85, 12.775], [1.857, 5.979, 12.756], [0.39, 8.117, 12.064], [7.648, 7.728, 10.553], [9.252, 4.658, 5.848], [2.946, 2.609, 7.619], [0.332, 9.541, 6.187], [0.75, 5.284, 15.102], [2.288, 4.052, 7.947], [7.985, 3.82, 6.38], [8.599, 2.178, 9.334], [9.286, 2.101, 10.852], [4.647, 9.438, 7.419], [2.795, 10.339, 9.48], [0.233, 6.815, 6.165], [1.908, 10.267, 8.137], [6.268, 4.406, 8.623], [8.918, 1.454, 7.937], [4.84, 5.424, 6.016], [4.477, 3.831, 16.0], [10.433, 8.205, 8.414], [9.601, 8.304, 14.453], [6.506, 3.999, 10.127], [7.622, 9.087, 7.693], [8.975, 6.859, 10.297], [4.16, 0.255, 6.566], [5.475, 5.844, 8.59], [2.019, 2.639, 10.713], [4.175, 7.852, 7.172], [10.364, 5.351, 6.803], [8.543, 8.26, 6.641], [1.026, 4.237, 6.946], [6.858, 3.784, 11.689], [3.767, 10.321, 17.813], [4.233, 2.712, 5.422], [9.133, 0.596, 11.441], [5.255, 3.833, 6.037], [2.65, 1.208, 21.666], [6.703, 0.861, 25.588], [4.125, 2.509, 21.185], [6.706, 4.361, 25.598], [1.452, 0.859, 25.588], [8.854, 9.472, 18.89], [2.748, 9.602, 25.219], [0.005, 7.234, 16.632], [7.212, 2.963, 21.478], [9.473, 2.609, 23.829], [5.389, 0.91, 22.034], [1.056, 9.75, 16.724], [5.706, 6.768, 19.564], [9.145, 7.861, 25.64], [6.751, 6.108, 23.636], [7.233, 3.121, 16.42], [0.228, 4.376, 22.039], [6.748, 9.611, 23.631], [1.024, 2.582, 21.473], [5.405, 8.104, 17.364], [3.667, 1.911, 19.319], [6.25, 7.068, 11.04], [6.752, 2.618, 23.634], [0.056, 6.142, 20.144], [5.314, 1.122, 18.36], [1.5, 6.105, 23.636], [2.75, 2.605, 25.222], [6.704, 7.862, 25.589], [3.927, 7.803, 19.352], [3.361, 9.161, 20.656], [7.999, 9.608, 25.214], [4.22, 9.604, 23.829], [0.086, 0.859, 24.114], [8.0, 2.607, 25.218], [2.801, 7.581, 17.709], [8.0, 6.108, 25.221], [2.749, 6.103, 25.224], [0.085, 7.858, 24.115], [3.893, 7.855, 25.646], [6.347, 9.647, 21.432], [3.898, 4.354, 25.648], [3.347, 4.707, 16.728], [5.334, 7.856, 24.118], [6.938, 2.029, 14.85], [4.222, 6.106, 23.835], [7.249, 8.062, 18.664], [1.452, 7.855, 25.591], [0.089, 4.358, 24.119], [0.573, 4.926, 17.885], [1.716, 9.788, 21.526], [9.144, 0.856, 25.639], [9.471, 9.609, 23.823], [3.047, 9.837, 15.098], [3.892, 0.85, 25.642], [1.502, 2.615, 23.635], [8.31, 6.441, 18.445], [5.398, 7.905, 22.067], [0.173, 0.756, 21.971], [6.531, 6.326, 21.337], [5.339, 4.358, 24.122], [7.668, 6.565, 14.849], [1.873, 6.038, 16.733], [5.534, 4.217, 21.966], [4.225, 2.608, 23.835], [1.498, 9.606, 23.632], [9.148, 4.356, 25.642], [5.334, 0.856, 24.116], [0.888, 7.904, 21.939], [1.542, 5.974, 21.51], [1.455, 4.358, 25.597], [9.048, 2.703, 20.556], [9.472, 6.108, 23.832], [5.947, 9.753, 19.453], [7.188, 10.315, 13.581], [5.628, 10.458, 15.783], [0.812, 2.464, 19.488], [6.317, 6.896, 13.145], [5.933, 4.565, 15.9], [4.396, 6.108, 13.094], [7.299, 1.394, 17.912], [1.84, 1.054, 18.174], [5.504, 8.2, 14.21], [3.002, 6.405, 20.303], [9.962, 1.016, 17.721], [9.48, 5.941, 14.949], [5.058, 2.555, 16.933], [7.991, 8.702, 16.69], [7.875, 0.554, 21.042], [2.141, 2.126, 16.797], [9.226, 9.904, 13.164], [8.964, 0.949, 19.382], [0.38, 2.488, 10.946], [2.665, 3.882, 21.366], [9.793, 9.233, 16.564], [8.732, 4.167, 15.544], [2.903, 8.354, 12.842], [5.997, 2.434, 20.033], [7.106, 5.15, 12.554], [5.518, 3.169, 12.295], [9.521, 4.852, 19.176], [4.157, 8.918, 16.112], [7.594, 7.995, 20.812], [1.178, 10.321, 19.529], [7.86, 4.85, 20.932]]}, "structure_after_r2SCAN": {"cell_angstrom": [10.5, 10.5, 31.0], "elements": "O O Si O O Si O Si Si O O O Si O O O O O O O O O O Si O O O O O Si Si O Si Si O O O O Si O O O O Si Si O Si Si Si O O Si Si O Si O O O Si O O O Si O Si O O Si O O O Si O O Hf O O O Hf O Hf O O O O O O Hf O O Hf O O O O O Hf O Hf O Hf O Hf O Hf Hf O Hf Hf Hf O Hf O O Hf O O Hf O Hf O Hf O O O O O O O O Hf Hf O Hf O O O O Hf O Hf O O O O O O O U O O O U O O O U O O O O U U O O U O O O O O U U O O O", "tags": "10111001000001111011110001100110010111100010001010000010110100100001101012122121121112211211112112221122221222212121212211221221111211122221121211111111111111111111111111111111", "positions_angstrom": [[2.85, 7.181, 15.072], [4.267, 9.809, 8.96], [4.183, 2.715, 13.038], [2.861, 2.874, 12.068], [9.423, 0.37, 14.885], [1.011, 0.326, 6.913], [6.202, 9.382, 7.04], [6.089, 0.861, 14.3], [4.406, 6.244, 7.382], [1.91, 1.123, 5.811], [3.037, 5.492, 7.772], [6.726, 3.792, 5.352], [10.164, 8.204, 6.8], [0.921, 6.381, 10.372], [4.726, 1.218, 13.436], [0.886, 10.434, 12.806], [8.278, 3.035, 11.762], [7.624, 4.59, 7.77], [2.179, 9.405, 10.584], [8.313, 4.084, 17.973], [3.888, 3.521, 14.419], [2.724, 1.344, 10.069], [8.337, 10.475, 8.03], [10.288, 6.881, 9.342], [7.386, 8.302, 9.079], [2.067, 3.851, 9.568], [7.973, 8.504, 11.953], [5.408, 3.419, 7.634], [9.9, 5.67, 8.336], [1.673, 9.225, 12.1], [3.01, 6.969, 13.468], [10.489, 1.35, 7.618], [3.357, 1.663, 6.338], [0.558, 6.545, 11.962], [8.288, 2.269, 6.698], [9.828, 5.913, 12.775], [1.885, 6.079, 12.748], [0.392, 8.184, 12.053], [7.65, 7.728, 10.545], [9.252, 4.658, 5.848], [2.946, 2.609, 7.619], [0.332, 9.541, 6.187], [0.779, 5.35, 15.097], [2.288, 4.052, 7.947], [7.985, 3.82, 6.38], [8.599, 2.178, 9.334], [9.274, 2.144, 10.834], [4.647, 9.438, 7.419], [2.803, 10.36, 9.464], [0.233, 6.815, 6.165], [1.908, 10.267, 8.137], [6.268, 4.406, 8.623], [8.918, 1.454, 7.937], [4.84, 5.424, 6.016], [4.414, 4.02, 15.882], [10.433, 8.205, 8.414], [9.576, 8.465, 14.395], [6.556, 4.046, 10.129], [7.622, 9.087, 7.693], [8.993, 6.877, 10.321], [4.16, 0.255, 6.566], [5.475, 5.844, 8.59], [1.995, 2.658, 10.684], [4.175, 7.852, 7.172], [10.364, 5.351, 6.803], [8.543, 8.26, 6.641], [1.026, 4.237, 6.946], [6.865, 3.836, 11.693], [3.638, 10.577, 17.696], [4.233, 2.712, 5.422], [9.118, 0.619, 11.394], [5.255, 3.833, 6.037], [2.461, 1.626, 21.52], [6.496, 1.295, 25.422], [3.922, 2.922, 20.997], [6.499, 4.794, 25.432], [1.245, 1.293, 25.423], [8.727, 9.783, 18.778], [2.54, 10.035, 25.054], [-0.028, 7.394, 16.487], [6.994, 3.281, 21.308], [9.266, 3.043, 23.663], [5.248, 1.358, 21.861], [0.965, 9.943, 16.667], [5.565, 7.104, 19.471], [8.938, 8.295, 25.475], [6.544, 6.541, 23.47], [7.166, 3.318, 16.306], [0.031, 4.797, 21.844], [6.541, 10.045, 23.465], [0.849, 2.996, 21.316], [5.309, 8.363, 17.302], [3.472, 2.21, 19.14], [6.27, 7.033, 11.052], [6.545, 3.051, 23.468], [-0.088, 6.578, 19.942], [5.175, 1.416, 18.291], [1.293, 6.539, 23.47], [2.543, 3.039, 25.056], [6.497, 8.296, 25.424], [3.827, 8.219, 19.287], [3.165, 9.627, 20.507], [7.792, 10.041, 25.049], [4.013, 10.037, 23.663], [-0.121, 1.293, 23.949], [7.793, 3.041, 25.053], [2.726, 7.818, 17.656], [7.793, 6.542, 25.056], [2.542, 6.536, 25.058], [-0.122, 8.292, 23.95], [3.686, 8.289, 25.48], [6.194, 10.026, 21.312], [3.691, 4.787, 25.482], [3.306, 4.886, 16.655], [5.127, 8.289, 23.953], [6.879, 2.189, 14.756], [4.015, 6.539, 23.67], [7.093, 8.379, 18.566], [1.245, 8.288, 25.426], [-0.118, 4.792, 23.953], [0.463, 5.179, 17.826], [1.518, 10.196, 21.376], [8.937, 1.289, 25.474], [9.264, 10.043, 23.657], [2.997, 10.05, 14.975], [3.685, 1.284, 25.476], [1.295, 3.049, 23.469], [8.167, 6.761, 18.382], [5.197, 8.316, 21.892], [-0.033, 1.182, 21.794], [6.372, 6.679, 21.237], [5.132, 4.791, 23.957], [7.709, 6.672, 14.805], [1.856, 6.23, 16.717], [5.334, 4.603, 21.798], [4.018, 3.041, 23.669], [1.291, 10.04, 23.466], [8.941, 4.79, 25.476], [5.127, 1.289, 23.95], [0.663, 8.334, 21.788], [1.336, 6.427, 21.359], [1.248, 4.792, 25.431], [8.827, 3.074, 20.346], [9.265, 6.542, 23.666], [5.747, 10.041, 19.337], [7.18, 10.49, 13.459], [5.6, 10.59, 15.659], [0.585, 2.728, 19.332], [6.321, 6.943, 13.155], [5.87, 4.756, 15.746], [4.397, 6.211, 13.101], [7.203, 1.694, 17.874], [1.69, 1.299, 18.054], [5.497, 8.259, 14.206], [2.89, 6.868, 20.301], [9.836, 1.309, 17.553], [9.529, 6.009, 14.913], [4.989, 2.748, 16.797], [7.894, 8.899, 16.585], [7.683, 0.958, 20.873], [2.026, 2.3, 16.632], [9.219, 9.982, 13.101], [8.903, 1.268, 19.261], [0.361, 2.51, 10.932], [2.465, 4.285, 21.106], [9.697, 9.42, 16.506], [8.715, 4.238, 15.385], [2.91, 8.464, 12.82], [5.769, 2.839, 19.843], [7.125, 5.171, 12.61], [5.487, 3.262, 12.247], [9.37, 5.2, 19.09], [4.078, 9.136, 16.02], [7.435, 8.373, 20.716], [0.874, 10.621, 19.412], [7.676, 5.197, 20.811]]}, "run_times": ["melt and quench of 2 cells with the learned potential PET-MAD, 64 runs (176 atoms): 2,322 to 5,152 s each on 4 vCPUs (AMD EPYC, Intel Xeon).", "r²SCAN relaxation, 127 runs (176 atoms): 468 to 9,899 s each on 16 vCPUs (AMD EPYC, Intel Xeon).", "HSE06 single point, 4 runs (176 atoms): 691 to 1,403 s each on 16 vCPUs (AMD EPYC, Intel Xeon)."]}